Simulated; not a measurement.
{"formula": "Y6PdTe2", "space_group": "P-62m", "property": "Bader charges", "method": {"name": "r²SCAN+rVV10, with Bader's analysis of the density", "program": "our DFT code", "known_error": "In our tests on over 100 crystals, our DFT code's and VASP's mean charges of an element differed by 0.01 e in the median, and by about 0.3 e at most, in perchlorates, where our DFT code's match a calculation with all the electrons."}, "notes": ["Sites are numbered by element in the order of the structure's list, and are given only where an element's atoms differ by 0.05 e or more.", "A range is over the atoms of one site, which the magnetic order or its distortion makes unlike.", "A Bader charge is not an oxidation state: in a salt it's usually smaller, and in an alloy it also counts how the atoms share the space.", "Our own script averages the atoms' charges, and gives any maximum of the density on a bond between two like atoms of a non-metal or metalloid to those atoms.", "Electrons between the atoms, as in an electride, count as an atom's unless the density has a maximum there.", "The values leave out spin–orbit coupling."], "caution": "The crystal's structure or ground state is in some doubt; see the notes after the results.", "structure": {"cell": {"a": 8.401, "c": 3.977}, "sites": [["Y", "3f", 0.4023, 0, 0], ["Y", "3g", 0.7544, 0, 0.5], ["Pd", "1a", 0, 0, 0], ["Te", "2d", "1/3", "2/3", 0.5]], "relaxed_in": "r²SCAN+rVV10", "starting_structure": "a calculated one from the Alexandria database"}, "values": {"mean_charges_e": {"Y": 1.08, "Pd": -2.66, "Te": -1.87}, "charges_of_unlike_sites_e": {"Y1": {"from": 0.93, "to": 1.04}, "Y2": 1.2}, "mean_basin_volumes_Å3": {"Y": 21.4, "Pd": 35.0, "Te": 39.5}, "electrons_outside_the_atoms_per_formula_unit": 0.11}, "ground_state": {"method": "r²SCAN+rVV10", "program": "our DFT code", "energy_above_hull_meV_per_atom": 22, "magnetic_order": "ferromagnetic", "kind_of_order_is_decided_in_this_method": false}, "notes_on_the_results": {"notes": ["The density has maxima away from the nuclei, whose 0.11 electrons per formula unit belong to no atom.", "The remaining notes are on the crystal's structure and ground state.", "Another structure of this formula, one from the Materials Project in space group Pnma, lies 20 meV per atom below the crystal.", "The magnetic order is undecided, since the lowest states are too close to rank with confidence. DFT often gives a metal weak moments that the real one lacks, so this one's may not be real.", "In its magnetic order, a distortion strains the crystal by up to 0.4% and shifts atoms by up to 0.01 Å, which is averaged out in the structure that is given."]}, "run_times": {"this_property": ["Our DFT code, r²SCAN+rVV10 single point with Bader charges (9 atoms, 468 k-points, spin-polarised): 1.8 min on 16 vCPUs (AMD EPYC)."]}}